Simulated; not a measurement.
{"formula": "V4C3", "space_group": "Cmmm", "property": "surface energy and work function", "of": {"face": "(1 1 0)", "terminations": ["C, with 2 V at 1.22 Å beneath it as cut", "2 V, with 2 C at 1.14 Å beneath it as cut"]}, "method": {"name": "r²SCAN on a slab", "program": "dft", "known_error": "In our r²SCAN tests, work functions were 0.2 eV too low on average and up to 0.7 (37 faces of 16 crystals), and five elements' mean surface energies within 21% of measurement; compounds' are untested."}, "notes": ["The surface stress is rough: in our test on one face of a metal, it went from 0.8 to 1.9 N/m with the mesh and the thickness.", "The cut breaks 41.0 V–V (2.88 to 2.97 Å) and 20.5 V–C (2.05 to 2.06 Å) bonds per nm², for the two new faces together.", "The slab's two sides differ, so its energy and stress are their means, and any pair of numbers is in the order of the terminations.", "The slab is bare and stoichiometric. A learned potential (PET-OMat) chose its cut and starting positions, from which r²SCAN relaxed it, with its middle held. A reconstruction may have been missed, and no other thickness was tried."], "values": {"mean_surface_energy_J_per_m2": 3.37, "work_function_eV": [5.79, 4.69], "mean_tensile_surface_stress_averaged_over_directions_N_per_m": 0.1, "outer_atoms_move_out_from_slab_middle_A": [{"C": -0.12}, {"V": -0.08}]}, "structure": {"cell": {"a": 5.757, "b": 8.237, "c": 2.911}, "sites": [["V", "4g", 0.2581, 0, 0], ["V", "4j", 0, 0.2578, 0.5], ["C", "2c", 0.5, 0, 0.5], ["C", "4e", 0.25, 0.25, 0]], "relaxed_in": "r²SCAN", "starting_structure": "a calculated one from the Alexandria database", "slab": {"atoms": 21, "thickness_A": 14.2, "surface_cell": {"a": 2.91, "b": 5.02, "gamma": 90.0}}}, "ground_state": {"method": "r²SCAN", "program": "dft", "energy_above_hull_meV_per_atom": 64, "magnetic_order": "none"}, "notes_on_the_results": {"notes": ["Another cut of this face gives 2.92 J/m²."]}, "run_times": {"this_property": ["The learned potential PET-OMat, first guess at the structure, which DFT may not use (7 atoms): 10 s on 4 vCPUs (AMD EPYC).", "The learned potential PET-OMat, screening and relaxations of candidate slabs, 3 runs (at most 112 atoms): from 41 s (1 face) to 2.8 min (13 faces) on 16 vCPUs, summing to 4.7 min.", "r²SCAN relaxation in a fixed cell, 3 runs (cell with vacuum): from 29 s (21 atoms, 104 k-points, 5 steps) to 37 s (42 atoms, 56 k-points, 5 steps) on 16 vCPUs (AMD EPYC), summing to 96 s.", "r²SCAN single point, 4 runs: from 13 s (7 atoms, 2,926 k-points) to 46 s (42 atoms, 110 k-points, cell with vacuum) on 16 vCPUs (AMD EPYC), summing to 2.1 min.", "r²SCAN single point, 3 runs: from 29 s (7 atoms, 3,040 k-points) to 84 s (7 atoms, 3,200 k-points) on 4 vCPUs, summing to 3.1 min.", "r²SCAN single point (14 atoms, 1,540 k-points): 18 s on 16 vCPUs (AMD EPYC).", "r²SCAN relaxation in a fixed cell (28 atoms, 91 k-points, cell with vacuum, 5 steps): 27 s on 16 vCPUs (AMD EPYC).", "Together these used 2.7 vCPU-hours.", "These runs were for 4 cuts of its faces together."]}}